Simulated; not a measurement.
{"series": "exchange with a surface group, as the face changes (reaction: Ga(C₂H₅)₃(g) + H* → Ga(C₂H₅)₂* + C₂H₆(g); crystal: AlN; cover of the other sites: H)", "what_changes": "the face", "about": "These values are gathered from the members' own records, and the series may have further members that aren't given here. A pair of members is compared in the methods that have both. The methods disagree on it if two put it in opposite orders, each by more than any stated margin, and it's otherwise too close to tell if one is within that margin. Signs are counted likewise. A percentage is null where the mean size is within the margin. Agreement between methods doesn't show that they're right.", "quantities": [{"quantity": "the barrier from the lowest earlier minimum on the surface to the saddle, in eV", "methods_and_checks": ["Plane-wave PAW DFT on slabs in the DFT code, with no zero-point terms. A learned potential proposed the structures, r²SCAN+rVV10 converged them, and any other method is a single point on those. This sort of step hasn't been checked against measurements. Where 17 of our saddles' energies from the gas were set against experiments, mostly for small molecules on silicon and metals, r²SCAN+rVV10 was off by 0.38 eV on average (70% of their mean size), and too low in 16. On the same structures the error was 0.30 eV (55%) in rev-vdW-DF2, 0.28 eV (51%) in RPBE. RPBE has no dispersion term, so can put a state that dispersion binds, as it does a large adsorbed molecule, far too high. The methods' agreement is therefore also counted without it."], "members": [{"member": "(000-1), at a surface N atom, with one top atom in four uncovered", "r²SCAN+rVV10": 1.23, "HSE06-D3(BJ)": 1.29, "rev-vdW-DF2": 1.13, "RPBE": 1.14, "ωB97M-V": 1.42}, {"member": "(0001), at a surface Al atom, with one top atom in four uncovered", "note": "Its own record lists a doubt. Its path starts with one bond already parted, for which no saddle was located.", "r²SCAN+rVV10": 2.14, "HSE06-D3(BJ)": 2.16, "rev-vdW-DF2": 2.03, "RPBE": 2.08, "ωB97M-V": 2.47}, {"member": "(0001)-2×2 with N adatoms, at a surface N adatom", "note": "Only a later part of the step has a saddle."}], "agreement": {"margin": 0.03, "all methods but RPBE": {"on_each_member's_sign": {"agree": 2, "disagree": 0}, "on_each_pair's_order": {"agree": 1, "disagree": 0}}, "all methods": {"on_each_member's_sign": {"agree": 2, "disagree": 0}, "on_each_pair's_order": {"agree": 1, "disagree": 0}}, "HSE06-D3(BJ) against r²SCAN+rVV10": {"on_each_member's_sign": {"agree": 2, "disagree": 0}, "on_each_pair's_order": {"agree": 1, "disagree": 0}, "mean_difference": 0.04, "mean_absolute_difference_as_percent_of_the_mean_size": 2.4, "mean_absolute_difference_in_changes_between_members_as_percent_of_their_mean_size": 4.4}, "rev-vdW-DF2 against r²SCAN+rVV10": {"on_each_member's_sign": {"agree": 2, "disagree": 0}, "on_each_pair's_order": {"agree": 1, "disagree": 0}, "mean_difference": -0.105, "mean_absolute_difference_as_percent_of_the_mean_size": 6.2, "mean_absolute_difference_in_changes_between_members_as_percent_of_their_mean_size": 1.1}, "ωB97M-V against r²SCAN+rVV10": {"on_each_member's_sign": {"agree": 2, "disagree": 0}, "on_each_pair's_order": {"agree": 1, "disagree": 0}, "mean_difference": 0.26, "mean_absolute_difference_as_percent_of_the_mean_size": 15.4, "mean_absolute_difference_in_changes_between_members_as_percent_of_their_mean_size": 15.4}, "RPBE against r²SCAN+rVV10": {"on_each_member's_sign": {"agree": 2, "disagree": 0}, "on_each_pair's_order": {"agree": 1, "disagree": 0}, "mean_difference": -0.075, "mean_absolute_difference_as_percent_of_the_mean_size": 4.5, "mean_absolute_difference_in_changes_between_members_as_percent_of_their_mean_size": 3.3}}}, {"quantity": "the largest rise on the whole way from the reactants to the products, any desorption included, in eV", "methods_and_checks": ["Plane-wave PAW DFT on slabs in the DFT code, with no zero-point terms. A learned potential proposed the structures, r²SCAN+rVV10 converged them, and any other method is a single point on those. This sort of step hasn't been checked against measurements. Where 17 of our saddles' energies from the gas were set against experiments, mostly for small molecules on silicon and metals, r²SCAN+rVV10 was off by 0.38 eV on average (70% of their mean size), and too low in 16. On the same structures the error was 0.30 eV (55%) in rev-vdW-DF2, 0.28 eV (51%) in RPBE. RPBE has no dispersion term, so can put a state that dispersion binds, as it does a large adsorbed molecule, far too high. The methods' agreement is therefore also counted without it."], "members": [{"member": "(000-1), at a surface N atom, with one top atom in four uncovered", "r²SCAN+rVV10": 1.23, "HSE06-D3(BJ)": 1.29, "rev-vdW-DF2": 1.13, "RPBE": 1.14, "ωB97M-V": 1.42}, {"member": "(0001), at a surface Al atom, with one top atom in four uncovered", "note": "Its own record lists a doubt. Its path starts with one bond already parted, for which no saddle was located.", "r²SCAN+rVV10": 2.14, "HSE06-D3(BJ)": 2.16, "rev-vdW-DF2": 2.03, "RPBE": 2.08, "ωB97M-V": 2.47}, {"member": "(0001)-2×2 with N adatoms, at a surface N adatom", "note": "Only a later part of the step has a saddle."}], "agreement": {"margin": 0.03, "all methods but RPBE": {"on_each_member's_sign": {"agree": 2, "disagree": 0}, "on_each_pair's_order": {"agree": 1, "disagree": 0}}, "all methods": {"on_each_member's_sign": {"agree": 2, "disagree": 0}, "on_each_pair's_order": {"agree": 1, "disagree": 0}}, "HSE06-D3(BJ) against r²SCAN+rVV10": {"on_each_member's_sign": {"agree": 2, "disagree": 0}, "on_each_pair's_order": {"agree": 1, "disagree": 0}, "mean_difference": 0.04, "mean_absolute_difference_as_percent_of_the_mean_size": 2.4, "mean_absolute_difference_in_changes_between_members_as_percent_of_their_mean_size": 4.4}, "rev-vdW-DF2 against r²SCAN+rVV10": {"on_each_member's_sign": {"agree": 2, "disagree": 0}, "on_each_pair's_order": {"agree": 1, "disagree": 0}, "mean_difference": -0.105, "mean_absolute_difference_as_percent_of_the_mean_size": 6.2, "mean_absolute_difference_in_changes_between_members_as_percent_of_their_mean_size": 1.1}, "ωB97M-V against r²SCAN+rVV10": {"on_each_member's_sign": {"agree": 2, "disagree": 0}, "on_each_pair's_order": {"agree": 1, "disagree": 0}, "mean_difference": 0.26, "mean_absolute_difference_as_percent_of_the_mean_size": 15.4, "mean_absolute_difference_in_changes_between_members_as_percent_of_their_mean_size": 15.4}, "RPBE against r²SCAN+rVV10": {"on_each_member's_sign": {"agree": 2, "disagree": 0}, "on_each_pair's_order": {"agree": 1, "disagree": 0}, "mean_difference": -0.075, "mean_absolute_difference_as_percent_of_the_mean_size": 4.5, "mean_absolute_difference_in_changes_between_members_as_percent_of_their_mean_size": 3.3}}}, {"quantity": "the saddle's energy from the gas, in eV", "methods_and_checks": ["Plane-wave PAW DFT on slabs in the DFT code, with no zero-point terms. A learned potential proposed the structures, r²SCAN+rVV10 converged them, and any other method is a single point on those. This sort of step hasn't been checked against measurements. Where 17 of our saddles' energies from the gas were set against experiments, mostly for small molecules on silicon and metals, r²SCAN+rVV10 was off by 0.38 eV on average (70% of their mean size), and too low in 16. On the same structures the error was 0.30 eV (55%) in rev-vdW-DF2, 0.28 eV (51%) in RPBE. RPBE has no dispersion term, so can put a state that dispersion binds, as it does a large adsorbed molecule, far too high. The methods' agreement is therefore also counted without it."], "members": [{"member": "(000-1), at a surface N atom, with one top atom in four uncovered", "r²SCAN+rVV10": -0.59, "HSE06-D3(BJ)": -0.75, "rev-vdW-DF2": -0.43, "RPBE": 1.09, "ωB97M-V": -0.49}, {"member": "(0001), at a surface Al atom, with one top atom in four uncovered", "note": "Its own record lists a doubt. Its path starts with one bond already parted, for which no saddle was located.", "r²SCAN+rVV10": -0.92, "HSE06-D3(BJ)": -1.17, "rev-vdW-DF2": -0.7, "RPBE": 0.88, "ωB97M-V": -0.58}, {"member": "(0001)-2×2 with N adatoms, at a surface N adatom", "note": "Only a later part of the step has a saddle."}], "agreement": {"margin": 0.03, "all methods but RPBE": {"on_each_member's_sign": {"agree": 2, "disagree": 0}, "on_each_pair's_order": {"agree": 1, "disagree": 0}}, "all methods": {"on_each_member's_sign": {"agree": 0, "disagree": 2}, "on_each_pair's_order": {"agree": 1, "disagree": 0}}, "HSE06-D3(BJ) against r²SCAN+rVV10": {"on_each_member's_sign": {"agree": 2, "disagree": 0}, "on_each_pair's_order": {"agree": 1, "disagree": 0}, "mean_difference": -0.205, "mean_absolute_difference_as_percent_of_the_mean_size": 27.2, "mean_absolute_difference_in_changes_between_members_as_percent_of_their_mean_size": 27.3}, "rev-vdW-DF2 against r²SCAN+rVV10": {"on_each_member's_sign": {"agree": 2, "disagree": 0}, "on_each_pair's_order": {"agree": 1, "disagree": 0}, "mean_difference": 0.19, "mean_absolute_difference_as_percent_of_the_mean_size": 25.2, "mean_absolute_difference_in_changes_between_members_as_percent_of_their_mean_size": 18.2}, "ωB97M-V against r²SCAN+rVV10": {"on_each_member's_sign": {"agree": 2, "disagree": 0}, "on_each_pair's_order": {"agree": 1, "disagree": 0}, "mean_difference": 0.22, "mean_absolute_difference_as_percent_of_the_mean_size": 29.1, "mean_absolute_difference_in_changes_between_members_as_percent_of_their_mean_size": 72.7}, "RPBE against r²SCAN+rVV10": {"on_each_member's_sign": {"agree": 0, "disagree": 2}, "on_each_pair's_order": {"agree": 1, "disagree": 0}, "mean_difference": 1.74, "mean_absolute_difference_as_percent_of_the_mean_size": 230.5, "mean_absolute_difference_in_changes_between_members_as_percent_of_their_mean_size": 36.4}}}, {"quantity": "the adsorption energy, in eV", "methods_and_checks": ["Plane-wave PAW DFT on slabs in the DFT code, with no zero-point terms. A learned potential proposed the structures, r²SCAN+rVV10 converged them, and any other method is a single point on those. This sort of step hasn't been checked against measurements. Where 17 of our saddles' energies from the gas were set against experiments, mostly for small molecules on silicon and metals, r²SCAN+rVV10 was off by 0.38 eV on average (70% of their mean size), and too low in 16. On the same structures the error was 0.30 eV (55%) in rev-vdW-DF2, 0.28 eV (51%) in RPBE. RPBE has no dispersion term, so can put a state that dispersion binds, as it does a large adsorbed molecule, far too high. The methods' agreement is therefore also counted without it."], "members": [{"member": "(000-1), at a surface N atom, with one top atom in four uncovered", "r²SCAN+rVV10": -1.82, "HSE06-D3(BJ)": -2.04, "rev-vdW-DF2": -1.57, "RPBE": -0.05, "ωB97M-V": -1.9}, {"member": "(0001)-2×2 with N adatoms, at a surface N adatom", "note": "Its own record lists a doubt. Its path starts with one bond already parted, for which no saddle was located. A deeper minimum, in which a bond had already parted, isn't counted. Its barrier is out of a deeper well, in which a ligand has passed to the surface.", "r²SCAN+rVV10": -1.21, "HSE06-D3(BJ)": -1.4, "rev-vdW-DF2": -1.03, "RPBE": 0.14, "ωB97M-V": -1.23}], "agreement": {"margin": 0.03, "all methods but RPBE": {"on_each_member's_sign": {"agree": 2, "disagree": 0}, "on_each_pair's_order": {"agree": 1, "disagree": 0}}, "all methods": {"on_each_member's_sign": {"agree": 1, "disagree": 1}, "on_each_pair's_order": {"agree": 1, "disagree": 0}}, "HSE06-D3(BJ) against r²SCAN+rVV10": {"on_each_member's_sign": {"agree": 2, "disagree": 0}, "on_each_pair's_order": {"agree": 1, "disagree": 0}, "mean_difference": -0.205, "mean_absolute_difference_as_percent_of_the_mean_size": 13.5, "mean_absolute_difference_in_changes_between_members_as_percent_of_their_mean_size": 4.9}, "rev-vdW-DF2 against r²SCAN+rVV10": {"on_each_member's_sign": {"agree": 2, "disagree": 0}, "on_each_pair's_order": {"agree": 1, "disagree": 0}, "mean_difference": 0.215, "mean_absolute_difference_as_percent_of_the_mean_size": 14.2, "mean_absolute_difference_in_changes_between_members_as_percent_of_their_mean_size": 11.5}, "ωB97M-V against r²SCAN+rVV10": {"on_each_member's_sign": {"agree": 2, "disagree": 0}, "on_each_pair's_order": {"agree": 1, "disagree": 0}, "mean_difference": -0.05, "mean_absolute_difference_as_percent_of_the_mean_size": 3.3, "mean_absolute_difference_in_changes_between_members_as_percent_of_their_mean_size": 9.8}, "RPBE against r²SCAN+rVV10": {"on_each_member's_sign": {"agree": 1, "disagree": 1}, "on_each_pair's_order": {"agree": 1, "disagree": 0}, "mean_difference": 1.56, "mean_absolute_difference_as_percent_of_the_mean_size": 103.0, "mean_absolute_difference_in_changes_between_members_as_percent_of_their_mean_size": 68.9}}}, {"quantity": "the reaction energy, in eV", "methods_and_checks": ["Plane-wave PAW DFT on slabs in the DFT code, with no zero-point terms. A learned potential proposed the structures, r²SCAN+rVV10 converged them, and any other method is a single point on those. This sort of step hasn't been checked against measurements. Where 17 of our saddles' energies from the gas were set against experiments, mostly for small molecules on silicon and metals, r²SCAN+rVV10 was off by 0.38 eV on average (70% of their mean size), and too low in 16. On the same structures the error was 0.30 eV (55%) in rev-vdW-DF2, 0.28 eV (51%) in RPBE. RPBE has no dispersion term, so can put a state that dispersion binds, as it does a large adsorbed molecule, far too high. The methods' agreement is therefore also counted without it."], "members": [{"member": "(000-1), at a surface N atom, with one top atom in four uncovered", "r²SCAN+rVV10": -1.17, "HSE06-D3(BJ)": -1.35, "rev-vdW-DF2": -1.05, "RPBE": -0.28, "ωB97M-V": -1.19}, {"member": "(0001), at a surface Al atom, with one top atom in four uncovered", "note": "Its own record lists a doubt.", "r²SCAN+rVV10": -1.94, "HSE06-D3(BJ)": -2.15, "rev-vdW-DF2": -1.75, "RPBE": -0.99, "ωB97M-V": -1.88}, {"member": "(0001)-2×2 with N adatoms, at a surface N adatom", "note": "Its own record lists a doubt. A deeper minimum, in which a bond had already parted, isn't counted. Its barrier is out of a deeper well, in which a ligand has passed to the surface.", "r²SCAN+rVV10": -1.24, "HSE06-D3(BJ)": -1.39, "rev-vdW-DF2": -1.13, "RPBE": -0.46, "ωB97M-V": -1.31}], "agreement": {"margin": 0.03, "all methods but RPBE": {"on_each_member's_sign": {"agree": 3, "disagree": 0}, "on_each_pair's_order": {"agree": 3, "disagree": 0}}, "all methods": {"on_each_member's_sign": {"agree": 3, "disagree": 0}, "on_each_pair's_order": {"agree": 3, "disagree": 0}}, "HSE06-D3(BJ) against r²SCAN+rVV10": {"on_each_member's_sign": {"agree": 3, "disagree": 0}, "on_each_pair's_order": {"agree": 3, "disagree": 0}, "mean_difference": -0.18, "mean_absolute_difference_as_percent_of_the_mean_size": 12.4, "mean_absolute_difference_in_changes_between_members_as_percent_of_their_mean_size": 7.8}, "rev-vdW-DF2 against r²SCAN+rVV10": {"on_each_member's_sign": {"agree": 3, "disagree": 0}, "on_each_pair's_order": {"agree": 3, "disagree": 0}, "mean_difference": 0.14, "mean_absolute_difference_as_percent_of_the_mean_size": 9.7, "mean_absolute_difference_in_changes_between_members_as_percent_of_their_mean_size": 10.4}, "ωB97M-V against r²SCAN+rVV10": {"on_each_member's_sign": {"agree": 3, "disagree": 0}, "on_each_pair's_order": {"agree": 3, "disagree": 0}, "mean_difference": -0.01, "mean_absolute_difference_as_percent_of_the_mean_size": 3.4, "mean_absolute_difference_in_changes_between_members_as_percent_of_their_mean_size": 16.9}, "RPBE against r²SCAN+rVV10": {"on_each_member's_sign": {"agree": 3, "disagree": 0}, "on_each_pair's_order": {"agree": 3, "disagree": 0}, "mean_difference": 0.873, "mean_absolute_difference_as_percent_of_the_mean_size": 60.2, "mean_absolute_difference_in_changes_between_members_as_percent_of_their_mean_size": 22.1}}}]}